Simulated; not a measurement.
{"formula": "Ba8Au2Ga", "space_group": "Cm", "property": "plasma frequency and Fermi velocity", "method": {"name": "r²SCAN", "program": "The DFT code and BoltzTraP2 26.3.1", "known_error": "In our tests on 28 metals, its plasma frequencies missed the measured ones by 13% in the median and were mostly too high, most of all in the magnets Fe and FeSn, at 1.7 and 2.6 times the measured."}, "notes": ["BoltzTraP2 interpolated the bands from 953 irreducible k-points. The sums over the Fermi surface are at 300 K, without spin–orbit coupling. The plasma frequency is Drude's, unscreened. All electrons are taken to have one mean free path λ, which isn't calculated. Correlations that make electrons heavier are left out.", "These are the figures of the magnetic order that is given, and can change much with that order.", "The remaining notes are on the crystal's structure and ground state.", "r²SCAN can give a metal moments that are too large, or that the real one lacks, and can choose the wrong order."], "values": {"plasma_frequency_eV": 1.13, "rms_fermi_velocity_1e5_m_per_s": 1.62, "resistivity_times_mean_free_path_1e-16_ohm_m2": 67.2, "lowest_plasma_frequency_eV": 1.02, "highest_plasma_frequency_eV": 1.26, "resistivity_times_mean_free_path_along_best_axis_1e-16_ohm_m2": 56.2, "resistivity_times_mean_free_path_along_worst_axis_1e-16_ohm_m2": 78.1, "spin_polarisation_of_current_percent": 32}, "structure": {"cell": {"a": 9.991, "b": 14.013, "c": 7.933, "beta": 106.61}, "sites": [["Ba", "2a", 0, 0, 0], ["Ba", "2a", 0.276, 0, 0.5781], ["Ba", "4b", 0.1307, 0.3126, 0.7577], ["Ba", "4b", 0.3429, 0.3631, 0.3919], ["Ba", "4b", 0.4239, 0.1468, 0.1361], ["Au", "4b", 0.1415, 0.1773, 0.2982], ["Ga", "2a", 0.6586, 0, 0.0354]], "relaxed_in": "r²SCAN", "starting_structure": "a calculated one from the Alexandria database"}, "ground_state": {"method": "r²SCAN", "program": "dft", "energy_above_hull_meV_per_atom": 79, "magnetic_order": "ferrimagnetic"}, "notes_on_the_results": {"notes": ["The plasma frequency is 1.26 eV at 19° from c, 1.09 along b and 1.02 at 19° from the normal to the bc plane, with a root mean square of 1.13.", "The resistivity times λ is 56.2 × 10⁻¹⁶ Ω m² at 16° from c, 71.4 along b and 78.1 at 16° from the normal to the bc plane, with a harmonic mean of 67.2.", "The mean plasma frequency is 0.92 eV for the majority spin and 0.66 eV for the minority spin, which add in squares. In these sums the two spins have 0.56 and 0.34 states per eV and atom, with root-mean-square velocities of 1.67 and 1.53 × 10⁵ m/s. With one relaxation time, the current's spin polarisation is 32%, in favour of the majority spin."]}, "run_times": {"this_property": ["r²SCAN single point with band energies, 8 runs (11 atoms, 200 k-points, spin-polarised): from 2.1 min (bands at 48 k-points) to 3.9 min (bands at 320 k-points) on 16 vCPUs (AMD EPYC), summing to 24 min.", "BoltzTraP2, band interpolation and Boltzmann transport, 4 runs (11 atoms): from 4 s (15 bands, 48 irreducible k-points) to 6 s (16 bands, 953 irreducible k-points) on 4 vCPUs, summing to 18 s.", "Together these used 6.5 vCPU-hours."]}}